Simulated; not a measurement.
{"formula": "RbMgInAs2", "space_group": "C2/m", "property": "band gap", "method": {"name": "HSE06, without phonons or spin–orbit coupling, but for the values that name the coupling", "program": "dft", "known_error": "In our tests on 150 semiconductors to which it gave 1 to 4 eV, HSE06 missed the measured gap by 0.3 eV on average, and was up to about 1 eV too narrow in ionic ones."}, "notes": ["In our tests on 16 gaps under 4 eV, HSE06 with the coupling was 0.2 eV narrower than measured on average, and it can be 1 eV narrower in an ionic crystal.", "Coordinates of k are in the reciprocal axes of the conventional cell."], "structure": {"cell": {"a": 13.965, "b": 4.396, "c": 10.025, "beta": 98.25}, "sites": [["Rb", "4i", 0.1508, 0, 0.1585], ["Mg", "4i", 0.1815, 0, 0.5687], ["In", "4i", 0.4478, 0, 0.3155], ["As", "4i", 0.1249, 0, 0.8111], ["As", "4i", 0.3709, 0, 0.5645]], "relaxed_in": "r²SCAN+rVV10", "starting_structure": "a calculated one from the Alexandria database"}, "values": {"band_gap_eV": 1.3, "gap_type": "direct", "valence_top_at": "Γ", "conduction_bottom_at": "Γ", "least_direct_gap_eV": 1.3, "band_gap_with_spin_orbit_eV": 1.23}, "ground_state": {"method": "r²SCAN+rVV10", "program": "dft", "energy_above_hull_meV_per_atom": 12, "band_gap_eV": 0.98, "magnetic_order": "none"}, "notes_on_the_results": {"notes": ["The valence bands are as high at the zone-boundary point k = (0, 0, 0.5), to within 0.01 eV.", "The gap with spin–orbit coupling is HSE06's, less the 0.07 eV that the coupling takes from the gap in r²SCAN on this structure."]}, "run_times": {"this_property": ["HSE06 single point with band energies (10 atoms, 48 k-points, bands at 1 k-point): 26 s on 16 vCPUs (Intel Xeon).", "r²SCAN single point, 2 runs (10 atoms): 18 s (36 k-points) and 31 s (144 k-points) on 4 vCPUs (Intel Xeon).", "r²SCAN single point with band energies (10 atoms, 36 k-points, bands at 77 k-points): 7 s on 16 vCPUs (Intel Xeon).", "r²SCAN single point with band energies (10 atoms, 36 k-points, bands at 19 k-points): 18 s on 4 vCPUs (Intel Xeon).", "r²SCAN+SOC single point with band energies (10 atoms, 36 k-points, with a search for the band edges over many further k-points): 18 s on 16 vCPUs (Intel Xeon).", "Together these used 18 vCPU-minutes.", "Of these, the runs added for a study of the band edges with spin–orbit coupling (methods run: r²SCAN, r²SCAN+SOC) used 11 vCPU-minutes.", "A calculation may also rest on runs that weren't added for it."]}}